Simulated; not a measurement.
{"formula": "Sr2Ca2Bi2O", "space_group": "I4/mmm", "property": "relaxed structure and formation energy", "method": {"name": "r²SCAN+rVV10", "program": "dft", "known_error": "On compounds with a large volume per atom in our tests, it missed measured formation enthalpies by 0.06 eV per atom and volumes by 1.7% on average. Its competing phases and elements may have used one too. Put on one zero, their energies agreed within 0.13 meV per atom in nine of ten, but about one magnetic run in fifty ended in another state."}, "notes": ["A learned potential took the relaxation's first steps, and DFT finished it. No distortion of lower symmetry was looked for, except any that an order of spins or orbitals brings, so the crystal may be unstable against one.", "The values with spin–orbit coupling rest on a further run, with no atom moved. All the others leave it out. In our tests on four compounds of Pb, formation energies lay 0.12 eV per atom below measured enthalpies on average without the coupling, and 0.03 below with it.", "The hull is built from a list of measured and predicted phases of these elements, in the same method. Most of those were relaxed by a learned potential and then loosely by DFT, which in a few left the potential's cell as it was.", "Without spin–orbit coupling, which lowers free atoms of Tl, Pb, Bi and Po, the cohesive energy is too high.", "Our list of phases has no other structure of this formula, so none was compared.", "Without spin–orbit coupling, the gap in r²SCAN+rVV10 of a compound of Pb, Bi or Po can be far wider than the real one, as it is in PbTe and Bi₂Te₃.", "With spin–orbit coupling a gap in r²SCAN+rVV10 is usually too narrow, so it needn't be nearer the real one than the gap without."], "values": {"formation_energy_eV_per_atom": -1.803, "energy_above_hull_meV_per_atom": 0, "cohesive_energy_eV_per_atom": 4.13, "band_gap_eV": 1.1, "gap_is_direct": false, "least_direct_gap_eV": 1.22, "density_g_per_cm3": 5.78, "volume_Å3_per_atom": 28.3, "magnetic_order": "none", "formation_energy_with_spin_orbit_eV_per_atom": -1.782, "band_gap_with_spin_orbit_eV": 0.58, "least_direct_gap_with_spin_orbit_eV": 0.7, "dimensions_of_bonding": 3, "is_polar": false, "nearest_neighbours_Å": {"Ca–O": 2.41, "Sr–O": 2.8, "Ca–Bi": 3.33}, "neighbours": {"Sr": "1 O at 2.80 Å and 5 Bi at 3.44 Å", "Ca": "2 O at 2.41 Å (180° apart) and 4 Bi at 3.33 Å", "Bi": "4 Ca at 3.33 Å and 5 Sr at 3.44 Å", "O": "4 Ca at 2.41 Å and 2 Sr at 2.80 Å [OCa₄Sr₂ octahedron]"}, "shortest_distances_of_other_pairs_Å": {"Ca–Ca": 3.41, "Sr–Ca": 3.69}, "lowest_mixture_of_other_formulas": [{"formula": "Ca4Bi2O", "space_group": "I4/mmm", "share_of_atoms": 0.5, "formation_energy_eV_per_atom": -1.757, "structure_is_from": "the Materials Project"}, {"formula": "Sr4Bi2O", "space_group": "I4mm", "share_of_atoms": 0.5, "formation_energy_eV_per_atom": -1.739, "structure_is_from": "the Materials Project"}], "energy_above_that_mixture_meV_per_atom": -55}, "structure": {"cell": {"a": 4.817, "c": 17.079}, "sites": [["Sr", "4e", 0, 0, 0.1641], ["Ca", "4c", 0, 0.5, 0], ["Bi", "4e", 0, 0, 0.3653], ["O", "2a", 0, 0, 0]], "relaxed_in": "r²SCAN+rVV10", "before_relaxation": {"source": "a calculated one, made by putting other elements into a structure from the Materials Project or the Crystallography Open Database and relaxing it with the learned potential PET-OMat", "space_group": "I4/mmm", "cell": {"a": 4.868, "c": 17.333}, "sites": [["Sr", "4e", 0, 0, 0.1644], ["Ca", "4c", 0, 0.5, 0], ["Bi", "4e", 0, 0, 0.3651], ["O", "2a", 0, 0, 0]]}}, "notes_on_the_results": {"notes": ["The formation energy is relative to fcc Sr (ferromagnetic in r²SCAN+rVV10, unlike the real metal; the moments lower it by about 8 meV per atom), fcc Ca, rhombohedral Bi and O₂ molecules.", "The relaxed crystal is itself among the listed phases, one from Alexandria.", "No moments survive from a start with parallel spins.", "The band gap is indirect, from Γ to the zone-boundary point k = (0, 0, 1). The least direct gap lies at the zone-boundary point k = (0, 0, 1). Here k is in the reciprocal axes of the conventional cell."]}, "run_times": {"relaxation_and_ground_state": ["The learned potential PET-MAD, first guess at the structure, which DFT may not use (7 atoms): 16 s on 4 vCPUs (AMD EPYC).", "r²SCAN+rVV10 single point, 3 runs (7 atoms): from 6 s (32 k-points) to 10 s (75 k-points, spin-polarised) on 4 vCPUs (AMD EPYC), summing to 25 s.", "r²SCAN+rVV10 relaxation (7 atoms, 75 k-points, 5 steps): 10 s on 4 vCPUs (AMD EPYC).", "r²SCAN+rVV10 single point with band energies, 2 runs (7 atoms, 75 k-points): 6 s (bands at 6 k-points) and 10 s (bands at 39 k-points) on 4 vCPUs (AMD EPYC).", "r²SCAN+rVV10+SOC single point with band energies (7 atoms, 32 k-points, bands at 8 k-points): 10 s on 4 vCPUs (AMD EPYC).", "r²SCAN+rVV10+SOC single point with band energies (7 atoms, 32 k-points, with a search for the band edges over many further k-points): 11 s on 16 vCPUs (AMD EPYC).", "Together these used 8.1 vCPU-minutes."]}}